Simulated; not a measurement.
{"fragment": "Cl", "formula": "Cl", "covered_by": "iPr-dad*, 1 in the cell, or 0.7 a nm²", "abbreviations": {"iPr-dad": "1,4-diisopropyl-1,4-diazabutadiene, C8H16N2"}, "face": "CoSi₂(111)", "about": "Part of a network of reactions for the thermal atomic layer deposition of CoSi2 on itself. The slab was cut from the crystal at rev-vdW-DF2's lattice (a = 5.349 Å), and is 10.7 Å thick, with its lowest 50% of atoms held and Si outermost. In rev-vdW-DF2 it had the lowest surface energy of 18 endings of 9 low-index faces that aren't polar, each in its smallest cell, at chemical potentials midway between those of the film's equilibria with its two neighbouring solids. In rev-vdW-DF2's tests of this slab with Cl, CO and an adatom, a finer k-mesh than the energies' moved an energy of adsorption by up to 0.02 eV (1.6%), a wider cell (where the site was the same) by 0.01 eV (1.2%), and more held layers by 0.09 eV (7.5%), where the percentages are of those energies' mean size.", "method": "Plane-wave PAW DFT in our DFT code. rev-vdW-DF2 made the structures and vibrations, from starts that learned potentials proposed, and r²SCAN+rVV10, optB88-vdW and RPBE are single points on those structures. optB88-vdW is close kin to rev-vdW-DF2, so their agreement shows little. RPBE has no dispersion, so it binds large fragments too weakly, to the slab and to each other. A star marks what is adsorbed. Energies are electronic, with no zero-point energy unless they say so. PET-MAD ran with D3 dispersion. The slab is Co48Si96, with its lowest 72 atoms held, in a cell of 1.49 nm² by 27.5 Å, with a dipole correction. Its k-mesh is 2×2 shifted for structures and 3×3 shifted for energies, which are extrapolated from a Gaussian smearing of 0.2 eV. Each energy had a search for lower electronic states. rev-vdW-DF2's also tested for a magnet, and the other methods have spin only where it found one. In a bond or a structure the slab's atoms are marked (s) and the layer's (l), and z is from the slab's highest atom under the layer alone. Atoms count as bonded within 1.22 times the sum of their covalent radii plus 0.1 Å, and hollows of different stacking aren't told apart. Wavenumbers are with the slab held still, so by the reduced mass the stretch of a bond to one of its atoms is too low, by up to about half where that atom is much the lighter. The layer is held still too, so the stretch of a heavy atom's bond to one of its light atoms can be several times too low. The layer's copies are spectators, and whatever the equation names is added to them. Every structure has that same count, which stay whole on the slab but are arranged anew, and its energy is taken against the layer alone, as its own search arranged it, which needn't be the lowest way. What is added can squeeze the spectators into the rest of a small cell, which can cost more than on a wide face at this coverage. Only a metal atom that is added, bare or in a complex, may bond to spectators, and not if one of its ligands is their like. Any other bond to one counts as another species, and so as another step. Whether such a layer would form, or last at a process's temperature, isn't tested here.", "the_layer_alone_in_rev-vdW-DF2": {"copies_by_their_bonds": {"N to 1 Co and 1 Si (×2)": 1}}, "known_errors": ["Against 9 binding energies of H, O and small molecules on Ru, Rh and Ir, derived from measurements, the mean absolute error was 0.33 eV (29% of the mean size) in rev-vdW-DF2, 0.49 (43%) in r²SCAN+rVV10, 0.33 (29%) in optB88-vdW and 0.29 (25%) in RPBE. In rev-vdW-DF2, all of them were too strong. RPBE's error is mostly that of NH₃ and two alkanes, which it binds too weakly or not at all. In rev-vdW-DF2, 7 differences between them of over 0.2 eV (0.61 on average) were 25% off, and 100% had the right sign. So rev-vdW-DF2 missed our pass mark (0.2 eV and 25%, with differences under 50% off and 85% right in sign). Trends between faces are barely tested. No measured case had a halogen, a precursor or a large ligand, or was on Mo or a compound.", "That check is of clean faces. Among spectators only two values were checked, water's binding among O on Ru and CO's barrier to burning among O on Rh (with 0.44 of a layer, against the measured 0.5), and the mean absolute error was 0.18 eV (20% of the mean size) in rev-vdW-DF2, 0.33 (37%) in r²SCAN+rVV10, 0.18 (21%) in optB88-vdW and 0.27 (30%) in RPBE. These are too few for a pass.", "A lower arrangement may exist. A fragment that is no step's reactant has seldom had such a start.", "Of 161 random states and tops on covered faces, a search twice as long from another seed found one lower by over 0.1 eV for 29 (18%), by 1.12 eV at most, and only a higher one for 25. It found one for 1 of the 2 that had none.", "In 14 random cases with no spin in the narrower cells, VASP's r²SCAN+rVV10 gave the saddles' heights over their two ends within 0.008 eV of this program's on average (1.0% of their mean size), and 0.04 eV at worst."], "search": "The learned potential PET-MAD relaxed 68 starts, and then 32 changes to the lowest. Another learned potential relaxed the lowest again. DFT relaxed 4 of the proposed structures.", "reaction": "Cl(g) → Cl*", "its_energy_eV": {"covered": {"rev-vdW-DF2": -3.29, "r²SCAN+rVV10": -3.35, "optB88-vdW": -3.29, "RPBE": -2.87, "range": "0.48 eV, 15% of their mean size (0.06 eV without RPBE)", "signs": "agree"}, "clean": {"rev-vdW-DF2": -3.22, "r²SCAN+rVV10": -3.37, "optB88-vdW": -3.16, "RPBE": -2.75}}, "rise_from_the_clean_face_eV": {"rev-vdW-DF2": -0.07, "r²SCAN+rVV10": 0.02, "optB88-vdW": -0.13, "RPBE": -0.12, "range": "0.15 eV, of values near zero (0.15 eV without RPBE)", "signs": "too near zero to tell"}, "in_rev-vdW-DF2": {"bonded": "Cl to 1 Si", "bonded_on_the_clean_face": "Cl to 1 Co and 1 Si", "bonds_to_the_slab_Å": {"Cl1–Si(s)": [2.13]}, "bader_charge_e": -0.74, "work_function_eV": {"the_layer_alone": 4.18, "with_it": 4.35}, "to_the_nearest_spectators_Å": ["Cl1–H(l) 3.37"], "structure_Å": "Cl1 0.00 0.00 2.15; Si(s) 0.02 0.01 0.03; H(l) -3.19 1.04 2.46"}, "notes": ["Some of the clean face's values are from a cell of another width."], "run_times": ["a search for a fragment's layers with the learned potential PET-MAD (274 atoms): 5,647 s on 16 vCPUs (AMD EPYC).", "anneals by molecular dynamics, and relaxations with a learned potential, and not DFT (170 atoms): 119 s on one shared H100.", "relaxations with a learned potential, and not DFT, 2 runs (170 to 171 atoms): 2 s each on one shared H100.", "rev-vdW-DF2 relaxation of a slab in our DFT code, 10 runs (170 to 171 atoms): 157 to 687 s each on 16 vCPUs (AMD EPYC, Intel Xeon).", "rev-vdW-DF2 single point on a slab in our DFT code, with a search for lower electronic states, 5 runs (170 to 171 atoms): 102 to 1,217 s each on 16 vCPUs (AMD EPYC, Intel Xeon).", "a search for a fragment's poses with the learned potential PET-MAD (145 atoms): 85 s on 16 vCPUs (AMD EPYC).", "a search for a fragment's poses among spectators with the learned potential PET-MAD (171 atoms): 460 s on 16 vCPUs (Intel Xeon).", "r²SCAN+rVV10 single point on a slab in our DFT code, with a search for lower electronic states, 2 runs (170 to 171 atoms): 266 to 453 s each on 16 vCPUs (AMD EPYC, Intel Xeon).", "optB88-vdW single point on a slab in our DFT code, with a search for lower electronic states, 2 runs (170 to 171 atoms): 130 to 243 s each on 16 vCPUs (AMD EPYC, Intel Xeon).", "RPBE single point on a slab in our DFT code, with a search for lower electronic states, 2 runs (170 to 171 atoms): 61 to 64 s each on 16 vCPUs (AMD EPYC).", "rev-vdW-DF2 force constants of an adsorbate by finite differences in our DFT code (171 atoms): 455 s on 16 vCPUs (Intel Xeon)."]}